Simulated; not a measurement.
{"formula": "CuNb3O8", "space_group": "P2_1/c", "property": "point defect", "of": {"defect": "interstitial Cu"}, "method": {"name": "HSE06 supercell at one k-point, with the atoms held where r²SCAN left them after a search in PBEsol, and corrected for its size", "program": "VASP 6.6.1, with our DFT code for the band gap and the permittivities, our DFT code for the step to the valence-band top, and pydefect 0.10.1 for the correction", "known_error": "This sort of defect wasn't checked systematically, but donors' levels deeper than 0.1 eV were 0.3 eV from measured ones on average, and anion vacancies' 0.5 eV. Any check of this hybrid's levels against measurement, here or in the notes, used r²SCAN's step from the supercell's highest filled level to the valence-band top. None was repeated with the hybrid's own step, which is used here. That step is calculated in our DFT code, and is taken to be the same in VASP."}, "notes": ["Charges from +3 to −1 were calculated, in a supercell of 96 atoms whose images lie 9.1 Å apart. There, at one mean-value k-point, away from Γ, VASP relaxed nine defect structures with PBEsol, and then, with r²SCAN, the best at each charge that the defect held. A relaxation stops, often at its first step in the second functional, once it is predicted to gain under 4 meV more in the first or 8 meV in the second, and that gain is counted. One that runs out of steps may have up to 50 meV left. The size correction (after Kumagai and Oba) uses a static permittivity of 28 to 54 by axis.", "Where Cu has a partly filled d or f shell, its levels are less sure, since its structures and spins come from semilocal functionals, and a hybrid too can misplace such a shell.", "Each charge's spin was chosen at a k-point that splits degenerate levels, and in PBEsol unless another came close there, so a higher one may be the true one. Only its likeliest places were calculated, so a lower one may have been missed. Only the nearest neighbours are listed, so longer bonds may be left out.", "The remaining notes are on the crystal's structure and ground state.", "r²SCAN binds monovalent Cu in oxides too weakly against divalent Cu and the metal, by about 0.1 eV for each Cu atom in our test against measurement. So it makes Cu₂O unstable against CuO and Cu, though the real one is stable.", "r²SCAN puts Cu's and Ag's filled d levels too high, so such a compound's gap is typically 0.8 to 1.5 eV too narrow, and can close."], "caution": "Some of these results are doubtful; see the notes after them.", "structure": {"cell": {"a": 7.523, "b": 5.047, "c": 15.314, "beta": 107.35}, "sites": [["Cu", "4e", 0.2409, 0.244, 0.0801], ["Nb", "4e", 0.0164, 0.7448, 0.1645], ["Nb", "4e", 0.2478, 0.7494, 0.4242], ["Nb", "4e", 0.4911, 0.2378, 0.3324], ["O", "4e", 0.0032, 0.0692, 0.0987], ["O", "4e", 0.0849, 0.581, 0.7844], ["O", "4e", 0.1475, 0.0734, 0.4527], ["O", "4e", 0.2349, 0.6025, 0.1549], ["O", "4e", 0.2782, 0.0781, 0.8452], ["O", "4e", 0.3507, 0.6028, 0.5387], ["O", "4e", 0.416, 0.0724, 0.2182], ["O", "4e", 0.4585, 0.5737, 0.8995]], "relaxed_in": "r²SCAN", "starting_structure": "a calculated one from the Materials Project"}, "values": {"host_band_gap_eV": 1.77, "stable_charges": [1, 0], "further_charges_may_be_stable": true, "transition_levels": [{"charges": "+1/0", "above_valence_band_eV": 1.39, "below_conduction_band_eV": 0.38}]}, "ground_state": {"method": "r²SCAN", "program": "our DFT code", "energy_above_hull_meV_per_atom": 18, "magnetic_order": "none"}, "notes_on_the_results": {"notes": ["VASP then ran HSE06 on three of the defect's structures and on the perfect cell, with the atoms held. Those are the states that were stable in r²SCAN or might become so, with any other spin that lay lowest in PBEsol but that neither of the two could hold, and the hybrid hasn't tested any other charge. The valence-band top is the perfect cell's highest level, moved by HSE06's own step from its k-point to the true top, and the gap of 1.8 eV is HSE06's by our DFT code. The step from the perfect cell's highest filled level to the valence-band top is −0.06 eV, by two HSE06 runs in our DFT code on r²SCAN's structures: the perfect supercell at its one k-point, and the crystal's own cell on a k-mesh. Having only one k-point shifts that level, usually downwards through the exact exchange, and counting the step from it cancels that error. Here that level has come out above the true top, so the step is below zero.", "As the Fermi level rises through the gap, the defect's charge goes from +1 to 0. (+1/0) lies 1.39 eV above the valence-band top and 0.38 eV below the conduction-band bottom. No negative state was found to be stable in the gap (but no starting structure put a second electron into the first one's distortion).", "Counting from the valence-band top, the study from r²SCAN's energies, in the same gap, has (+1/0) at 1.54 eV. That study's energy at a charge of 0 isn't plain r²SCAN's, whose self-interaction tends to spread a carrier. The trapped electron's energy is taken from its orbital, as calculated in the same structure without that carrier. Not all of that study's levels are settled. That study's figures are by VASP.", "At a charge of +1, it has 3 O at 1.90 Å, and one Cu atom has moved 1.2 Å away from it. At a charge of 0, with one unpaired electron and 52% of the atoms' spin on one Nb, it has 3 O at 1.88 to 1.92 Å, and one Cu atom has moved 1.2 Å away from it.", "At a charge of 0, HSE06 leaves a force of 0.8 eV/Å, net of any in the perfect cell, on an atom, so that state might gain up to some tenths of an eV by relaxing."]}, "run_times": {"this_property": ["Our DFT code, r²SCAN single point (48 atoms, 18 k-points): 26 s on 4 vCPUs (AMD EPYC).", "Our DFT code, HSE06 single point with band energies (48 atoms, 32 k-points, bands at 2 k-points): 9.2 min on 32 vCPUs (AMD EPYC).", "Our DFT code, r²SCAN single point with band energies (48 atoms, 36 k-points, bands at 4 k-points): 18 s on 16 vCPUs (AMD EPYC).", "Our DFT code, r²SCAN DFPT Γ-point phonons, permittivity and Born charges with their ground state (48 atoms, 48 k-points, further k-points of its own for the field's response): 11 min on 16 vCPUs (AMD EPYC).", "pydefect, finite-size charge corrections, 16 runs: 2 to 5 s each on 4 vCPUs, summing to 42 s.", "Our DFT code, HSE06 single point of the perfect supercell for the step to the valence-band top (96 atoms, 1 k-point): 34 s on 16 vCPUs (Intel Xeon).", "Our DFT code, HSE06 single point with band edges for the step to the valence-band top (48 atoms, 40 k-points): 2.0 min on 16 vCPUs (Intel Xeon).", "Its runs, timed or not, include those on the perfect crystal, and the semilocal search for the defect's structures."]}}